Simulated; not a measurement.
{"formula": "Fe(H2PO4)3", "space_group": "R-3c", "property": "effective masses", "method": {"name": "r²SCAN+U without spin–orbit coupling or phonons, as the bare bands' conductivity masses, averaged over each edge's carriers at 300 K", "program": "The DFT code and BoltzTraP2 26.3.1"}, "notes": ["A carrier's mass is the harmonic mean over directions.", "The distance to the next band is the least at one k-point, among the states within 0.1 eV of the edge.", "The moments are held in their order, which a real crystal may have lost at 300 K. Another order, even of nearly the same energy, can halve or double a heavy mass.", "Values are capped at 50 mₑ. A heavier mass is only rough, and the interpolation's noise can make it far too light.", "These masses can depend strongly on the U, and with the same U two codes differed by a quarter in one of our tests. Real carriers in such a crystal may hop as small polarons, which are left out.", "Coordinates of k are in the reciprocal axes of the conventional cell.", "The remaining notes are on the crystal's structure and ground state.", "In our tests on oxides, the gap in r²SCAN with a U missed measured ones by 0.5 eV on average, and was about as often too wide as too narrow.", "r²SCAN+U can choose the wrong magnetic order, or give one to a crystal that really has none."], "caution": "Some of these results are doubtful; see the notes after them.", "structure": {"cell": {"a": 9.043, "c": 22.833}, "sites": [["Fe", "6b", 0, 0, 0], ["H", "36f", 0.1398, 0.2626, 0.386], ["P", "18e", 0.4537, 0, 0.25], ["O", "36f", 0.0634, 0.4235, 0.5369], ["O", "36f", 0.0546, 0.2017, 0.0516]], "relaxed_in": "r²SCAN+U (U = 2.5 eV on Fe)", "starting_structure": "a calculated one from the Materials Project"}, "values": {"electron_mass_mₑ": "over 50", "electron_masses_by_direction_mₑ": {"in the ab plane": "over 50", "along c": "over 50"}, "electron_density_of_states_mass_mₑ": 41, "effective_density_of_conduction_states_at_300_K_per_cm3": 6.5e+21, "conduction_bottom_at": "Γ", "distance_to_the_next_conduction_band_of_its_spin_eV": 0.0, "hole_mass_mₑ": 2.7, "hole_masses_by_direction_mₑ": {"in the ab plane": 2.7, "along c": 2.7}, "hole_density_of_states_mass_mₑ": 8.1, "effective_density_of_valence_states_at_300_K_per_cm3": 5.8e+20, "valence_top_at": "zone-boundary point k = (0.5, 0, 0.5)", "distance_to_the_next_valence_band_of_its_spin_eV": 0.0}, "ground_state": {"method": "r²SCAN+U", "program": "dft", "energy_above_hull_meV_per_atom": 22, "magnetic_order": "antiferromagnetic"}, "notes_on_the_results": {"notes": ["The conduction band comes within 0.02 eV of its bottom at the zone-boundary point k = (0.5, 0, 0.5) too.", "Electrons, whose edge lies at Γ: 1000 mₑ in the ab plane and 800 along c, with a harmonic mean of 940. Their band comes within 0.02 eV of that edge at the zone-boundary point k = (0.5, 0, 0.5), where the gap counts as direct. Their density-of-states mass, with all bands and valleys, is 40.7 mₑ. Two bands of one spin meet at the edge.", "The remaining notes are on the crystal's structure and ground state.", "The crystal's relaxation moved far from the starting structure."], "on_the_method": {"known_error": "We have no test on magnets or on bands as narrow as its electrons', whose masses depend strongly on the functional and the U, and whose real carriers often hop as small polarons."}}, "run_times": {"this_property": ["r²SCAN+U single point with band energies, 5 runs (44 atoms, 4×4×4 k-mesh, spin-polarised): from 17 s (bands at 19 k-points) to 2.1 min (bands at 159 k-points) on 16 vCPUs (AMD EPYC), summing to 8.1 min.", "BoltzTraP2, band interpolation and Boltzmann transport (44 atoms, 22 bands, 402 irreducible k-points): 7 s on 4 vCPUs (Intel Xeon).", "Together these used 2.2 vCPU-hours."]}}